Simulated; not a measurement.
{"formula": "PbGa2NpBr8", "space_group": "P2/m", "property": "refractive index and optical absorption", "method": {"name": "r²SCAN+rVV10 by independent particles, moved to HSE06's gap, without excitons, local fields, phonons or spin–orbit coupling", "program": "dft", "known_error": "We have no test on magnets, and in our tests on 54 other crystals with direct gaps over 1.2 eV, it missed the refractive index measured below the gap by 3% on average."}, "notes": ["In a magnet one shift for all transitions is crude, and those within an ion's own shell, which colour many such crystals, are missing. With Pb and Np, spin–orbit coupling could lower the edge by anything from almost nothing to about 1.2 eV, and no value from this spectrum is corrected for that. If p, d or f levels of Pb and Np form a band edge, spin–orbit coupling mixes them, which can brighten a weak or forbidden transition, though not one that parity forbids, and can shrink the spread between polarisations. r²SCAN+rVV10 misplaces the f levels of Np, so the transitions from or to them are unreliable.", "Spin–orbit coupling, which is left out, splits a partly filled f shell, and may change the gap and this spectrum markedly.", "The onsets share the error of HSE06's gap. We have no test on such magnets, and in our tests on four magnetic dioxides of actinides HSE06 missed the measured gap by 0.3 eV on average.", "The remaining notes are on the crystal's structure and ground state.", "A partly filled 5f shell has several states in r²SCAN, and a calculation can end in one that is up to 0.1 eV per atom above the lowest, with another gap and another ranking of the magnetic orders.", "The ground state's moments on neptunium are the spins alone, without the orbital moments that spin–orbit coupling brings. The real moments on neptunium, and their order, may be quite different, or they may vanish.", "r²SCAN puts the filled 5f levels of neptunium too high and the empty ones too low, so the real gap may be much wider than r²SCAN's, as it was by 1.5 to 2 eV in our tests of three dioxides.", "r²SCAN+rVV10 can choose the wrong magnetic order, or give one to a crystal that really has none."], "caution": "Some of these results are doubtful; see the notes after them.", "structure": {"cell": {"a": 6.755, "b": 8.686, "c": 7.111, "beta": 91.53}, "sites": [["Pb", "1a", 0, 0, 0], ["Ga", "2l", 0.5, 0.2395, 0.5], ["Np", "1b", 0, 0.5, 0], ["Br", "2m", 0.2543, 0, 0.351], ["Br", "2n", 0.2158, 0.5, 0.3272], ["Br", "4o", 0.2458, 0.2683, 0.8604]], "relaxed_in": "r²SCAN+rVV10", "starting_structure": "a calculated one from the Alexandria database"}, "values": {"refractive_index_at_long_wavelengths": 2.23, "electronic_permittivity": 4.96, "refractive_index_at_589_nm": 1.88, "refractive_index_at_589_nm_by_polarisation": {"at 44° from a": 1.65, "at 43° from c": 1.87, "along b": 2.12}, "birefringence_at_long_wavelengths": 0.239, "birefringence_at_589_nm": 0.466, "abbe_number": null, "onset_of_direct_absorption_at_1_per_μm_eV": 1.45, "onset_above_band_gap_eV": 0.07, "onset_of_direct_absorption_at_10_per_μm_eV": 1.62, "direct_absorption_at_589_nm_per_μm": 5.4, "efficiency_of_an_ideal_solar_cell_0.5_μm_thick_by_direct_absorption_percent": 27.4}, "ground_state": {"method": "r²SCAN+rVV10", "program": "dft", "energy_above_hull_meV_per_atom": 154, "magnetic_order": "antiferromagnetic"}, "notes_on_the_results": {"notes": ["Every transition is moved up by 0.66 eV, which makes the least direct gap 1.39 eV, as in HSE06. That is also its band gap, to within 0.02 eV.", "The transition across r²SCAN+rVV10's least direct gap is forbidden or nearly so: its Kane energy 2|p|²/m is under 0.01 eV. The first transition at that point whose mean Kane energy is 1 eV or more lies 2.71 eV higher.", "Some polarisation reaches 1 per μm at 1.43 eV, and at 1.53 eV all of them do, a spread of 0.10 eV. The first polarisation lies at 31° from a and the last at 43° from c, 76° apart.", "Up to 8 eV, the mean ε₂, smoothed by 0.1 eV, has peaks of 2.6 at 1.7 eV, 0.94 at 3.1 eV, 4.1 at 4.4 eV and 7.8 at 6.4 eV.", "Light of 589 nm lies above the direct gap, so the index there is the real part of a complex one, which we haven't tested and which can change fast with the wavelength. The mean index rises by 0.2477 from 656 to 486 nm, for an Abbe number of 3.5, which doesn't count, since the crystal absorbs at or near those wavelengths.", "Sunlight (AM1.5G) offers 33.6 mA/cm² above the band gap of 1.38 eV, of which a film 500 nm thick on a mirror, with no reflection at its front, absorbs 27.6. With only the radiative loss of a perfect absorber with that gap, a film's efficiency would be 27.4%."]}, "run_times": {"this_property": ["HSE06 single point with band energies, 2 runs (24 atoms, 12 k-points, bands at 6 k-points, spin-polarised): 11 to 22 min each on 32 vCPUs (Intel Xeon).", "PBEsol+U single point, 2 runs (24 atoms, 6 k-points, spin-polarised): 96 s to 13 min each on 4 vCPUs (Intel Xeon).", "PBEsol+U search for the lowest filling of the orbitals (24 atoms, 6 k-points, spin-polarised, light settings): 20 min on 4 vCPUs (Intel Xeon).", "r²SCAN+rVV10 single point with independent-particle optics, 3 runs (24 atoms, 48 k-points, spin-polarised): from 61 s (1 k-point for the optics, 64 empty bands) to 1.9 h (166 empty bands, k·p interpolation between the k-points) on 16 vCPUs, summing to 2.9 h.", "Together these used 67 vCPU-hours."]}}